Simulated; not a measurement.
{"formula": "ZnSn4Sb5", "space_group": "R3m", "property": "one free layer's structure and bands, and the energy to peel it off the crystal", "method": {"name": "r²SCAN+rVV10", "program": "dft", "known_error": "In our tests its exfoliation energies lay within the wide scatter of measurements for three crystals and 35% under the one measurement for a fourth, and of gapless layers only graphene has been compared, whose work function it put 0.3 eV too low."}, "notes": ["The layer is polar, so its work functions are for its lower face and then its upper one, by the heights in its structure.", "The layer's values leave out spin–orbit coupling.", "The layer was relaxed with about 14 Å of vacuum between its images, keeping its symmetry, and wasn't tested for distortions or unstable vibrations. Its cell is converged to about 0.3% by its stress, with any steps made between relaxations in fixed cells.", "The space group and the ground state are the bulk crystal's, as are the sizes of the errors in the later notes, though their warnings about the method hold for the layer too."], "caution": "Some of these results are doubtful; see the notes after them.", "values": {"exfoliation_energy_meV_per_Å2": 16.9, "exfoliation_energy_meV_per_atom": 28, "exfoliation_energy_from_a_better_stacking_meV_per_Å2": 37.2, "layer_band_gap_eV": 0.0, "layer_states_at_fermi_level_per_eV_per_atom": 0.4, "layer_work_function_eV": [4.22, 4.43], "layer_step_in_vacuum_level_eV": 0.21, "layer_magnetic_order": "none", "layer_thickness_between_outermost_nuclei_Å": 17.25, "layer_strain_when_freed_percent": 0.0, "layer_spacing_in_the_crystal_Å": 20.85, "shortest_contact_between_layers_Å": 3.36}, "structure": {"free_layer": {"layer_group_in_its_standard_setting": "p3m1", "cell": {"a": 4.397, "b": 4.397, "gamma": 120.0}, "columns": ["element", "x", "y", "height_Å"], "atoms": [["Zn", 0.0, 0.0, -0.333], ["Sn", 0.3333, 0.6667, -8.625], ["Sn", 0.6667, 0.3333, -4.362], ["Sn", 0.3333, 0.6667, 2.916], ["Sn", 0.6667, 0.3333, 7.319], ["Sb", 0.6667, 0.3333, -7.223], ["Sb", 0.0, 0.0, -3.06], ["Sb", 0.3333, 0.6667, 0.12], ["Sb", 0.6667, 0.3333, 4.237], ["Sb", 0.0, 0.0, 8.625]], "relaxed_in": "r²SCAN+rVV10"}, "bulk_crystal": {"cell": {"a": 4.397, "c": 62.54}, "sites": [["Zn", "3a", 0, 0, 0], ["Sn", "3a", 0, 0, 0.2004], ["Sn", "3a", 0, 0, 0.3853], ["Sn", "3a", 0, 0, 0.6019], ["Sn", "3a", 0, 0, 0.7919], ["Sb", "3a", 0, 0, 0.1467], ["Sb", "3a", 0, 0, 0.3406], ["Sb", "3a", 0, 0, 0.5562], ["Sb", "3a", 0, 0, 0.7397], ["Sb", "3a", 0, 0, 0.9561]], "relaxed_in": "r²SCAN+rVV10", "starting_structure": "a calculated one from the Alexandria database"}}, "ground_state": {"method": "r²SCAN+rVV10", "program": "dft", "energy_above_hull_meV_per_atom": 129, "magnetic_order": "none"}, "notes_on_the_results": {"notes": ["By an estimate from runs of rigid layers, the crystal would gain 20.2 meV/Å² by sliding its layers to another stacking.", "The shortest contact between the crystal's layers is Sn–Sb, which may be partly a chemical bond, unlike those in the van der Waals crystals of our tests."]}, "run_times": {"this_property": ["r²SCAN+rVV10 single point, 25 runs (10 atoms): from 11 s (169 k-points, cell with vacuum) to 2.2 min (676 k-points) on 16 vCPUs, summing to 29 min.", "r²SCAN+rVV10 relaxation in a fixed cell, 2 runs (10 atoms, 169 k-points, cell with vacuum): 24 s (5 steps) and 32 s (7 steps) on 16 vCPUs (Intel Xeon).", "r²SCAN+rVV10 single point with band energies (10 atoms, 169 k-points, bands at 60 k-points, cell with vacuum): 35 s on 16 vCPUs (Intel Xeon).", "Together these used 8.1 vCPU-hours."]}}